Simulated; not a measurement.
{"formula": "CsAuSnS3", "space_group": "C2/m", "property": "refractive index and optical absorption", "method": {"name": "r²SCAN+rVV10 by independent particles, moved to HSE06's gap, without excitons, local fields, phonons or spin–orbit coupling", "program": "dft", "known_error": "In our tests on 54 crystals with direct gaps over 1.2 eV, it missed the refractive index measured below the gap by 3% on average, while Abbe numbers were about a quarter too high, and absorption near the edge was often only half the measured."}, "notes": ["If p, d or f levels of Au form a band edge, spin–orbit coupling mixes them, which can brighten a weak or forbidden transition, though not one that parity forbids, and can shrink the spread between polarisations.", "The onsets share the error of HSE06's gap. In our tests on 150 semiconductors to which it gave 1 to 4 eV, HSE06 missed the measured gap by 0.3 eV on average, and was up to about 1 eV too narrow in ionic ones.", "Coordinates of k are in the reciprocal axes of the conventional cell.", "The remaining notes are on the crystal's structure and ground state.", "The gap in r²SCAN+rVV10 is typically 20 to 30% too narrow, by our tests."], "caution": "Some of these results are doubtful; see the notes after them.", "values": {"refractive_index_at_long_wavelengths": 2.25, "electronic_permittivity": 5.04, "refractive_index_at_589_nm": 2.39, "refractive_index_at_589_nm_by_polarisation": {"at 7° from a": 2.23, "nearly perpendicular to the ab plane": 2.43, "along b": 2.49}, "birefringence_at_long_wavelengths": 0.181, "birefringence_at_589_nm": 0.261, "abbe_number": null, "onset_of_direct_absorption_at_1_per_μm_eV": 2.68, "onset_above_band_gap_eV": 0.16, "onset_of_direct_absorption_at_10_per_μm_eV": 3.29, "direct_absorption_at_589_nm_per_μm": 0, "efficiency_of_an_ideal_solar_cell_0.5_μm_thick_by_direct_absorption_percent": 8.4}, "structure": {"cell": {"a": 13.696, "b": 7.508, "c": 7.73, "beta": 114.17}, "sites": [["Cs", "4i", 0.1599, 0, 0.7631], ["Au", "4g", 0, 0.2204, 0], ["Sn", "4i", 0.4221, 0, 0.6178], ["S", "4i", 0.3827, 0, 0.2772], ["S", "8j", 0.1348, 0.2251, 0.3002]], "relaxed_in": "r²SCAN+rVV10", "starting_structure": "a calculated one from the Alexandria database"}, "ground_state": {"method": "r²SCAN+rVV10", "program": "dft", "energy_above_hull_meV_per_atom": 23, "magnetic_order": "none"}, "notes_on_the_results": {"notes": ["Every transition is moved up by 0.63 eV, which makes the least direct gap 2.63 eV, as in HSE06. The band gap in HSE06 is 2.52 eV, and without phonons nothing is absorbed between the two.", "The transition across r²SCAN+rVV10's least direct gap, at a point near k = (0.22, 0, −0.44), is forbidden or nearly so: its Kane energy 2|p|²/m is under 0.01 eV. The first transition at that point whose mean Kane energy is 1 eV or more lies 0.22 eV higher.", "Some polarisation reaches 1 per μm at 2.64 eV, and at 3.31 eV all of them do, a spread of 0.67 eV. The first polarisation lies along b and the last at 57° from c, 90° apart.", "Up to 10 eV, the mean ε₂, smoothed by 0.1 eV, has peaks of 6.8 at 5.8 eV and 6.9 at 7.0 eV.", "The mean index rises by 0.1543 from 656 to 486 nm, for an Abbe number of 9.0, which doesn't count, since the crystal absorbs at or near those wavelengths.", "Sunlight (AM1.5G) offers 5.9 mA/cm² above the band gap of 2.52 eV, of which a film 500 nm thick on a mirror, with no reflection at its front, absorbs 4.1 by direct transitions. With only the radiative loss of a perfect absorber with that gap, a film's efficiency would be 8.4%.", "Spin–orbit coupling, which is left out, narrows the least direct gap by 0.07 eV, and may move the onsets by as much."]}, "run_times": {"this_property": ["HSE06 single point with band energies (12 atoms, 3×3×3 k-mesh, bands at 7 k-points): 23 s on 16 vCPUs (AMD EPYC).", "r²SCAN+rVV10 single point with independent-particle optics (12 atoms, 48 k-points, 124 bands, k·p interpolation between the k-points): 65 s on 4 vCPUs (AMD EPYC).", "r²SCAN+rVV10 single point with independent-particle optics (12 atoms, 48 k-points, 1 k-point for the optics, 23 empty bands): 39 s on 4 vCPUs (AMD EPYC).", "Together these used 13 vCPU-minutes."]}}